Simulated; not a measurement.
{"formula": "Ag2HgSCl2", "space_group": "Cmc2_1", "property": "Bader charges", "method": {"name": "r²SCAN+rVV10, with Bader's analysis of the density", "program": "our DFT code", "known_error": "In our tests on over 100 crystals, our DFT code's and VASP's mean charges of an element differed by 0.01 e in the median, and by about 0.3 e at most, in perchlorates, where our DFT code's match a calculation with all the electrons."}, "notes": ["A Bader charge is not an oxidation state: in a salt it's usually smaller, and in an alloy it also counts how the atoms share the space.", "Our own script averages the atoms' charges, and gives any maximum of the density on a bond between two like atoms of a non-metal or metalloid to those atoms.", "The values leave out spin–orbit coupling.", "The remaining notes are on the crystal's structure and ground state.", "r²SCAN+rVV10 puts Cu's and Ag's filled d levels too high, so such a compound's gap is typically 1 to 2 eV too narrow, and can close."], "caution": "The crystal's structure or ground state is in some doubt; see the notes after the results.", "values": {"mean_charges_e": {"Ag": 0.55, "Hg": 0.63, "S": -0.49, "Cl": -0.62}, "mean_basin_volumes_Å3": {"Ag": 20.9, "Hg": 22.6, "S": 24.2, "Cl": 25.9}}, "structure": {"cell": {"a": 14.518, "b": 6.122, "c": 6.322}, "sites": [["Ag", "8b", 0.1643, 0.1174, 0], ["Hg", "4a", 0, 0.4851, 0.3642], ["S", "4a", 0, 0.2092, 0.1002], ["Cl", "8b", 0.1699, 0.2981, 0.6083]], "relaxed_in": "r²SCAN+rVV10", "starting_structure": "a calculated one, made by putting other elements into a structure from the Materials Project or the Crystallography Open Database and relaxing it with the learned potential PET-OMat"}, "ground_state": {"method": "r²SCAN+rVV10", "program": "our DFT code", "energy_above_hull_meV_per_atom": 31, "magnetic_order": "none"}, "notes_on_the_results": {"notes": ["The remaining notes are on the crystal's structure and ground state.", "The crystal's relaxation moved far from the starting structure."]}, "run_times": {"this_property": ["Our DFT code, r²SCAN+rVV10 single point with Bader charges (12 atoms, 144 k-points): 39 s on 4 vCPUs (AMD EPYC)."]}}